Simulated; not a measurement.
{"formula": "Ba4Sc3O10", "space_group": "I4/mmm", "property": "electric field gradients and quadrupole couplings", "method": {"name": "r²SCAN", "program": "dft", "known_error": "In our tests on 74 crystals, none a known magnet or with a U, 83 quadrupole couplings lay typically 10% from the measured ones, but small ones can be far off, and in four salts with nearly degenerate d orbitals Fe's Mössbauer splittings were mostly 1.6 to 3 times too large."}, "notes": ["The gradients are for atoms at rest. Vzz is the tensor's principal value of largest size. A coupling is the size of eQVzz/h, for the isotope's tabulated quadrupole moment Q (Stone, IAEA, INDC(NDS)-0833, 2021). A site's number counts its element's sites in the structure's order.", "The gradients are those of the magnetic state, whose order, uneven filling of the orbitals or slight distortion can give a site a gradient or an asymmetry that the structure's symmetry forbids. Where it makes a site's atoms differ, the largest is given. An NQR line leaves out the hyperfine field of that order, which would split it.", "The remaining notes are on the crystal's structure and ground state.", "Without a U, r²SCAN can turn an insulating oxide or halide with moments into a metal.", "r²SCAN can give a metal moments that are too large, or that the real one lacks, and can choose the wrong order."], "caution": "The crystal's structure or ground state is in some doubt; see the notes after the results.", "values": {"sites": {"Ba1": {"Vzz_1e21_V_per_m2": -5.86, "asymmetry": 0.0, "isotope": "137Ba", "quadrupole_coupling_size_MHz": 33.5, "highest_NQR_line_MHz": 16.7}, "Ba2": {"Vzz_1e21_V_per_m2": 0.63, "asymmetry": 0.0, "isotope": "137Ba", "quadrupole_coupling_size_MHz": 3.62, "highest_NQR_line_MHz": 1.81}, "Sc1": {"Vzz_1e21_V_per_m2": 0.38, "asymmetry": 0.0, "Vzz_axis": "along c (towards a neighbouring O)", "isotope": "45Sc", "quadrupole_coupling_size_MHz": 2.01, "highest_NQR_line_MHz": 0.431}, "Sc2": {"Vzz_1e21_V_per_m2": 0.21, "asymmetry": 0.0, "Vzz_axis": "along c (towards a neighbouring O)", "isotope": "45Sc", "quadrupole_coupling_size_MHz": 1.11, "highest_NQR_line_MHz": 0.237}, "O1": {"Vzz_1e21_V_per_m2": -3.96, "asymmetry": 0.16, "isotope": "17O", "quadrupole_coupling_size_MHz": 2.45, "highest_NQR_line_MHz": 0.731}, "O2": {"Vzz_1e21_V_per_m2": -3.23, "asymmetry": 0.0, "isotope": "17O", "quadrupole_coupling_size_MHz": 2.0, "highest_NQR_line_MHz": 0.6}, "O3": {"Vzz_1e21_V_per_m2": -2.79, "asymmetry": 0.0, "isotope": "17O", "quadrupole_coupling_size_MHz": 1.73, "highest_NQR_line_MHz": 0.519}, "O4": {"Vzz_1e21_V_per_m2": 4.8, "asymmetry": 0.56, "isotope": "17O", "quadrupole_coupling_size_MHz": 2.97, "highest_NQR_line_MHz": 0.845}}}, "structure": {"cell": {"a": 4.181, "c": 29.993}, "sites": [["Ba", "4e", 0, 0, 0.2984], ["Ba", "4e", 0, 0, 0.4311], ["Sc", "2a", 0, 0, 0], ["Sc", "4e", 0, 0, 0.1392], ["O", "4c", 0, 0.5, 0], ["O", "4e", 0, 0, 0.0698], ["O", "4e", 0, 0, 0.2098], ["O", "8g", 0, 0.5, 0.1392]], "relaxed_in": "r²SCAN", "starting_structure": "a calculated one from the Alexandria database"}, "ground_state": {"method": "r²SCAN", "program": "dft", "energy_above_hull_meV_per_atom": 91, "magnetic_order": "ferromagnetic", "kind_of_order_is_decided_in_this_method": false}, "notes_on_the_results": {"notes": ["At Ba1, Ba2, O1, O2, O3 and O4, a coarser mesh of k-points may change the gradient by up to a quarter, or by 0.04 × 10²¹ V/m² where it is small.", "The remaining notes are on the crystal's structure and ground state.", "The magnetic order is undecided, since the lowest states are too close to rank with confidence."]}, "run_times": {"this_property": ["r²SCAN single point with electric field gradients, 2 runs (17 atoms, spin-polarised): 21 s (324 k-points) and 29 s (675 k-points) on 16 vCPUs (AMD EPYC)."]}}